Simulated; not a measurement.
{"formula": "BaCaCuS3", "space_group": "C2/m", "property": "magnetic moments under pressure", "method": {"name": "r²SCAN, from cells of slightly less and more volume with the shape and atoms relaxed, at 0 K", "program": "dft", "known_error": "In our tests of r²SCAN on three strongly magnetic metals, the net moment's fall with pressure was within 12% of the measured one in two of them, but three times too small in YFe₂, and in 29 crystals whose d ln m/d ln V was 1 or more, another meta-GGA found no magnetic order in half, and typically differed by a factor of two in the rest."}, "notes": ["The remaining notes are on the crystal's structure and ground state.", "r²SCAN can give a metal moments that are too large, or that the real one lacks, and can choose the wrong order."], "caution": "Some of these results are doubtful; see the notes after them.", "values": {"log_moment_slope_with_log_volume": null, "hydrostatic_bulk_modulus_GPa": null}, "structure": {"cell": {"a": 13.569, "b": 4.082, "c": 10.459, "beta": 91.67}, "sites": [["Ba", "4i", 0.254, 0, 0.2638], ["Ca", "2a", 0, 0, 0], ["Ca", "2c", 0, 0, 0.5], ["Cu", "4i", 0.4732, 0, 0.7435], ["S", "4i", 0.0656, 0, 0.7526], ["S", "4i", 0.3677, 0, 0.5686], ["S", "4i", 0.3691, 0, 0.9108]], "relaxed_in": "r²SCAN", "starting_structure": "a calculated one from the Alexandria database"}, "ground_state": {"method": "r²SCAN", "program": "dft", "energy_above_hull_meV_per_atom": 73, "magnetic_order": "antiferromagnetic", "kind_of_order_is_decided_in_this_method": false}, "notes_on_the_results": {"notes": ["Under pressure the cell's shape doesn't follow smoothly, so the numbers that follow may be far off, and don't count as results. With 2% less and more volume (steps of 0.02 in ln V), and the shape and atoms relaxed, in the same magnetic order, the pressure changes by +0.71 and −0.66 GPa, which is a bulk modulus of 34.2 GPa. Each 1% of volume changes a by 0.44%, b by 0.19% and c by 0.39%, and the angles too. The integral of the spin density's size, which is 0.15 μB per atom, changes by −4.89% when squeezed and by +3.92% when stretched, so d ln m/d ln V is 2.20.", "The remaining notes are on the crystal's structure and ground state.", "The crystal's relaxation began in space group Cmcm with 12 atoms in the primitive cell, and didn't keep that symmetry.", "The magnetic order is undecided, since the lowest states are too close to rank with confidence."]}, "run_times": {"this_property": ["r²SCAN relaxation in a fixed cell, 9 runs (24 atoms, 160 k-points, spin-polarised): from 80 s (4 steps) to 4.3 min (5 steps) on 16 vCPUs (AMD EPYC), summing to 21 min."]}}